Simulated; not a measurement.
{"formula": "La2PdGa10", "space_group": "I4/mmm", "property": "surface energy and work function", "of": {"face": "(1 0 1)", "terminations": ["Ga, with Pd at 0.22 Å beneath it as cut", "La, with Ga at 0.46 Å beneath it as cut"]}, "method": {"name": "r²SCAN on a slab", "program": "dft", "known_error": "In our r²SCAN tests, work functions were 0.2 eV too low on average and up to 0.7 (37 faces of 16 crystals), and five elements' mean surface energies within 21% of measurement; compounds' are untested."}, "notes": ["The surface stress is rough: in our test on one face of a metal, it went from 0.8 to 1.9 N/m with the mesh and the thickness.", "The cut breaks 24.0 La–Ga (3.30 to 3.52 Å), 17.1 Ga–Ga (2.60 to 3.12 Å) and 3.4 Pd–Ga (2.58 Å) bonds per nm², for the two new faces together.", "The slab's two sides differ, so its energy and stress are their means, and any pair of numbers is in the order of the terminations.", "The slab is bare and stoichiometric. A learned potential (PET-OMat) chose its cut and starting positions, from which r²SCAN relaxed it, with its middle held. A reconstruction may have been missed, and no other thickness was tried."], "structure": {"cell": {"a": 4.416, "c": 26.056}, "sites": [["La", "4e", 0, 0, 0.1448], ["Pd", "2a", 0, 0, 0], ["Ga", "4d", 0, 0.5, 0.25], ["Ga", "4e", 0, 0, 0.3025], ["Ga", "4e", 0, 0, 0.3961], ["Ga", "8g", 0, 0.5, 0.0509]], "relaxed_in": "r²SCAN", "starting_structure": "a calculated one, made by putting other elements into a structure from the Materials Project or the Crystallography Open Database and relaxing it with the learned potential PET-OMat", "slab": {"atoms": 39, "thickness_A": 13.1, "surface_cell": {"a": 4.42, "b": 13.4, "gamma": 99.5}}}, "values": {"mean_surface_energy_J_per_m2": 0.92, "work_function_eV": [4.02, 3.42], "mean_tensile_surface_stress_averaged_over_directions_N_per_m": 1.4, "outer_atoms_move_out_from_slab_middle_A": [{"Ga": -0.51}, {"La": -0.35}]}, "ground_state": {"method": "r²SCAN", "program": "dft", "energy_above_hull_meV_per_atom": 0, "magnetic_order": "none"}, "notes_on_the_results": {"notes": ["Another cut of this face gives 0.93 J/m², as the mean of its two sides.", "Another cut of this face gives 0.93 J/m²."]}, "run_times": {"this_property": ["The learned potential PET-OMat, first guess at the structure, which DFT may not use (13 atoms): 10 s on 4 vCPUs (AMD EPYC).", "The learned potential PET-OMat, screening and relaxations of candidate slabs, 4 runs: from 59 s (at most 112 atoms, 1 face) to 7.3 min (at most 112 atoms, 13 faces) on 16 vCPUs, summing to 11 min.", "r²SCAN relaxation in a fixed cell, 6 runs (cell with vacuum): from 55 s (13 atoms, 81 k-points, 6 steps) to 6.9 min (78 atoms, 18 k-points, 6 steps) on 16 vCPUs (Intel Xeon), summing to 18 min.", "r²SCAN single point, 11 runs: from 22 s (13 atoms, 169 k-points, cell with vacuum) to 3.5 min (39 atoms, 65 k-points, cell with vacuum) on 16 vCPUs, summing to 22 min.", "Together these used 14 vCPU-hours.", "These runs were for 6 cuts of its faces together."]}}